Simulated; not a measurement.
{"formula": "Cs4Mg3H10", "space_group": "Cmce", "property": "point defect", "of": {"defect": "Fe on Mg's site", "site": ["Mg", "4a", 0, 0, 0]}, "method": {"name": "r²SCAN supercell at one k-point, searched from several starting structures in PBEsol, corrected for its size, and set against HSE06's band edges", "program": "VASP 6.6.1, with our DFT code for the band edges and the permittivity, and pydefect 0.10.1 for the correction", "known_error": "Twenty-nine levels of Ti to Cu, nearly all in tetrahedral semiconductors, were 0.2 eV from measured ones on average, but both in gaps of over 3.5 eV were 0.8 too high; formation energies were 0.5 eV off for Schottky and Frenkel pairs, nearly all in halides, and a like calculation of neutral oxygen vacancies was 0.8 eV off."}, "notes": ["Where Fe has a partly filled d or f shell, its levels are less sure, since r²SCAN misplaces such a shell.", "An electron that might trap itself beside it wasn't sought. Only the nearest neighbours are listed, so longer bonds may be left out. HSE06 often makes so wide a gap too narrow, by a few tenths of an eV or, in the widest, by over 2 eV, so levels may lie further from one edge or both than is given, and one just inside the true gap may be missed. The edges' error also passes into the formation energies of charged states, and of those with a shallow or localised carrier.", "The remaining notes are on the crystal's structure and ground state.", "The measured crystal that matches it was made under high pressure, and may be only metastable at normal pressure.", "The gap in r²SCAN is typically 20 to 30% too narrow, by our tests."], "caution": "Some of these results are doubtful; see the notes after them.", "values": {"host_band_gap_eV": 4.27, "stable_charges": [1, 0], "further_charges_may_be_stable": true, "transition_levels": [{"charges": "+1/0", "above_valence_band_eV": 2.24, "below_conduction_band_eV": 2.03}], "formation_energy_with_fermi_level_at_valence_band_top_eV": {"+1": -1.7, "0": 0.54, "-1": 4.94}, "formation_energy_with_fermi_level_in_mid_gap_eV": 0.44, "growth_for_these_energies": {"chemical_potentials_from_elements_at_0_K_eV": {"Fe": 0.0, "Mg": 0.0}, "in_equilibrium_with": ["elemental Cs", "elemental Fe", "elemental Mg"]}, "unpaired_electrons": {"+1": 1, "0": 0}, "capture_of_a_carrier": {"charge_before": 0, "captures": "hole", "zero_phonon_line_eV": 2.24, "relaxation_energy_eV": 0.68, "mean_phonon_energy_meV": 97, "huang_rhys_factor": null, "classical_barrier_to_nonradiative_capture_eV": 0.89, "emission_peak_if_radiative_eV": 1.56, "emission_width_at_300_K_eV": 0.62}}, "structure": {"cell": {"a": 6.236, "b": 14.729, "c": 13.708}, "sites": [["Cs", "8f", 0, 0.0464, 0.3609], ["Cs", "8f", 0, 0.2459, 0.1056], ["Mg", "4a", 0, 0, 0], ["Mg", "8f", 0, 0.1168, 0.8441], ["H", "8e", 0.25, 0.3918, 0.25], ["H", "8f", 0, 0.0235, 0.1416], ["H", "8f", 0, 0.2553, 0.3535], ["H", "16g", 0.2056, 0.0945, 0.9603]], "relaxed_in": "r²SCAN", "starting_structure": "a measured one, of the deuterated compound, from the Crystallography Open Database"}, "ground_state": {"method": "r²SCAN", "program": "our DFT code", "energy_above_hull_meV_per_atom": 0, "magnetic_order": "none"}, "notes_on_the_results": {"notes": ["Charges from +2 to −2 were calculated, in a supercell of 102 atoms whose images lie 11.9 Å apart. There, at one mean-value k-point, away from Γ, VASP relaxed 23 defect structures with PBEsol, and then, with r²SCAN, the best at each charge that the defect held. A relaxation stops, often at its first step in the second functional, once it is predicted to gain under 4 meV more in the first or 8 meV in the second, and that gain is counted. One that runs out of steps may have up to 50 meV left. The size correction (after Kumagai and Oba) uses a static permittivity of 7.1 to 9.8 by axis. Of two sites it is on the one that is lowest at a charge of 0, by 1.16 eV in PBEsol. Its other charges were started only there, and on another site its levels may differ.", "Aligned by the mean electrostatic potential, HSE06's valence-band top lies 0.42 eV below r²SCAN's, and its conduction-band bottom 0.11 eV above r²SCAN's, whose gap is 3.75 eV with the supercell's settings. Unless it is said below, a deep level stays put while those edges move, so its depth changes by that edge's shift.", "No negative state was found to be stable in the gap (though the crossing (0/−1) lies only 0.13 eV inside the conduction band).", "At a charge of 0, it has 6 H at 1.63 Å, where Mg had 6 H at 1.97 Å. At a charge of +1, with one unpaired electron and 93% of the atoms' spin on one Fe, it has 6 H at 1.60 Å, where Mg had 6 H at 1.97 Å. At a charge of +2, with two unpaired electrons and 94% of the atoms' spin on one Fe, it has 6 H at 1.59 Å, where Mg had 6 H at 1.97 Å.", "By these energies the crystal can't form from H₂ at 1000 K and 1 bar (−0.71 eV for H), so the growth that needs the least of that gas is taken, whether or not it is the best.", "At a charge of 0 the defect can capture a hole from the valence-band top, which frees 2.24 eV. The atoms then move, by 3.4 amu^½ Å in mass-weighted distance, and give 0.68 eV to phonons, so the emission peaks at 1.56 eV. Of that relaxation, 0.28 eV is the correction for the cell's size, mostly for the ions' polarisation beyond it. The motion and its forces are only those within the cell. By the forces that set off that motion, the phonons' mean energy is 97 meV, and so the Huang–Rhys factor is 7.0. That makes the band 0.61 eV wide at half its height in the cold, and 0.62 eV at 300 K. The two states' parabolas cross 0.89 eV up, which is the classical barrier to capture without light. Any error in HSE06's gap passes into these energies. Stiff modes rule the phonons' mean energy, and far softer ones the atoms' motion, so that Huang–Rhys factor can't be trusted. This isn't the light of a transition within Fe's own d or f shells, which wasn't calculated. The hole is taken from its band's edge, though by this method it first traps itself in this crystal, by 0.39 eV, which would lower the zero-phonon line by as much. In our tests in GaN, this method's emission peaks were 0.15 to 0.9 eV too low.", "At a charge of +2, but for the move of the valence-band top to HSE06's, holes are bound hardly more deeply than in the perfect crystal, if at all, and may lie on the host. So that charge isn't counted. Whether a charge more positive than +1 is stable isn't known, since that turns on an energy that this method can't give.", "These numbers aren't settled, and are only for information. With the Fermi level at the valence-band top, the formation energy came out at −2.05 eV at a charge of +2. Counted from the valence-band top, the runs put the level (+2/+1) at 0.35 eV.", "With the Fermi level less than 1.70 eV above the valence-band top its energy is below zero, so it would form until it had pushed the Fermi level back."]}, "run_times": {"this_property": ["Our DFT code, r²SCAN single point (34 atoms, 16 k-points): 19 s on 4 vCPUs (Intel Xeon).", "Our DFT code, HSE06 single point with band energies (34 atoms, 12 k-points, bands at 2 k-points): 2.5 min on 16 vCPUs (AMD EPYC).", "Our DFT code, r²SCAN single point with band energies (34 atoms, 40 k-points, bands at 4 k-points): 7 s on 16 vCPUs (AMD EPYC).", "Our DFT code, r²SCAN DFPT Γ-point phonons, permittivity and Born charges with their ground state (34 atoms, 16 k-points, further k-points of its own for the field's response): 74 s on 16 vCPUs (AMD EPYC).", "pydefect, finite-size charge corrections, 25 runs: 2 to 3 s each on 4 vCPUs (AMD EPYC), summing to 56 s.", "Its runs, timed or not, include those on the perfect crystal, and any on an element, but not those behind its hull of competing phases."]}}